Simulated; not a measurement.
{"what": "the N 1s, Hf 4f and Zr 3d XPS lines at a defect", "defect": "N in place of O", "place": "4.0 Å from the electrode's outer plane at interface 1, in the orthorhombic Hf₀.₅Zr₀.₅O₂", "stack": "orthorhombic Hf₀.₅Zr₀.₅O₂ between TiN(111) electrodes with 5.6 more O per nm²", "series": ["XPS lines: N in place of O, in a stack of orthorhombic Hf₀.₅Zr₀.₅O₂ between TiN(111) electrodes with 5.6 more O per nm², by its depth"], "model": "The clean cell has 374 atoms and an area of 160 Å², with sides of 15.2 and 10.5 Å. It repeats the electrode and the oxide with no vacuum, so it's a shorted capacitor with two interfaces, whose outer planes of metal are 18.1 Å apart. The electrode is 7 atomic planes of rock-salt TiN(111), ending in Ti. It's strained by +1.6% and +1.3% in the plane, to fit the oxide, which has r²SCAN's lattice. The oxide has 9 O atoms beyond its formula for each interface. Its interior is polarised across the layers, from interface 2 towards interface 1, and its planes of Hf and Zr alternate. From interface 1 to 2, its planes of 12 cations have 20, 24, 25, 24, 24, 24 and 21 O atoms before, between and after them. The oxide's first layer at interface 1 is polarised the other way, which makes a head-to-head wall about 5 Å in, with an extra O atom. The learned potential PET-MAD annealed its faces from 2200 K, with springs that kept the electrode whole and the layers from mixing. r²SCAN took the lowest of 3 such stacks, tried 14 local disturbances on it (none of the last round lowered it by over 0.06 eV), and relaxed its atoms and period. It is one model, and a real interface has many structures. The Zr atoms at the head-to-head wall can trap electrons, which then count in the charge state of a defect beside them.", "method": "XPS binding energies by ΔSCF in VASP 6.6.1, with plane waves to 420 eV and PAW potentials, in the meta-GGA r²SCAN, the meta-GGA LAK and the GGA PBEsol, each self-consistent. A binding energy is the total energy with one core electron taken from one atom, less the ground state's, with the atoms held. The valence electrons relax about the hole. The hole is spherical and has no spin, and the other core electrons are frozen, so there are no multiplets, spin–orbit splittings, satellites or widths. The structures were relaxed beforehand in our DFT code's r²SCAN. The runs have the one k-point (¼, ¼, 0), 0.2 eV of Gaussian smearing and no spin. The electron goes to the Fermi level, so the cell stays neutral. The hole's periodic images are removed by this study's own model of a Gaussian charge between grounded plates, with the oxide's calculated optical permittivity. The metal's electrons screen the hole, partly on its own atom, whose gain is counted in the bands within about 1 eV of the Fermi level. Holes are made only in the metal and within about 5.5 Å of it, since in so small a cell a further one and its images can pull the oxide's conduction band down to the Fermi level. The defect has the lowest form that a search found near its site, from starts that were built by rule or proposed by learned potentials. It's named as it was built, and its bonds show what it became. Only a few of the added and near atoms have a hole. Most near ones were picked for a bond to an added atom or for the largest change of their potential in our DFT code, so they aren't typical. The Fermi level sets its charge. Its own images are removed by that model too, with the static permittivity and a charge that is fitted to the far atoms' levels. The PAW files are Hf_sv_GW, N, O, Ti_sv and Zr_sv. Where mixing didn't settle, a run went on by direct minimisation, and any error from FEXCP is that first try's.", "known_errors": "Against measurements, this study's HSE06 values (r²SCAN's at metals) were off on average by 0.32 eV (28.4%) in 55 shifts of atoms at interfaces or defects (with the right sign in 50 of the 51 of 0.3 eV or more), 0.33 eV (12.1%) in 16 shifts between layers (with the right sign in 16 of the 16 of 0.3 eV or more) and 0.42 eV (42% of a typical shift of 1 eV) in 38 lines counted from another element's or from a metal's Fermi level. Our marks are 25% with nine right signs in ten for each of the first two groups, and 0.5 eV for the third. By those, the first misses. Without GeO₂'s values, whose miss led us to change Ge's PAW file, the first group was 0.29 eV (26.6%) off, and the first misses. 49 more measured values have no calculated one. A measured peak's assignment to a bonding is itself often inferred, and some were measured on another shell, as Ga's and Ge's 3d. As a test of the frozen core, HSE06's shifts between gas molecules were set against all-electron ΔSCF in PySCF: N 1s was, on average over 5 shifts, 0.07 eV (2%) off; Hf 4f was, on average over 3 shifts, 0.29 eV (21%) too large; Zr 3d was, in one shift, 0.09 eV (4%) too large. The oxide's binding energies include this model's interface dipole, and are probably too high: against 18 measurements, such stacks' barriers for electrons in our DFT code's HSE06 were 0.8 eV off on average (25%) with oxidised interfaces and 1.3 eV (42%) with stoichiometric ones, mostly too low. In r²SCAN, in two stacks on Ru, a 4 × 4 mesh of k-points lowered the metal's line by 0.12 to 0.13 eV, which can be most of a metal atom's shift, and six of the oxide's by up to 0.06 eV (6% of a shift of 1 eV). In four stacks, twice the area moved eight of the oxide's lines by −0.07 to +0.12 eV. It raised most those whose hole draws part of an electron into the oxide, as happens where the barrier is low. ", "notes": ["The oxide's first layer at interface 1 is polarised the other way, which makes a head-to-head wall about 5 Å in, with an extra O atom. The Zr atoms at the head-to-head wall can trap electrons, which then count in the charge state of a defect beside them.", "No value is given where the hole and its periodic images pull an empty level of the oxide down to the Fermi level, and so draw electrons from the metal, which sudden photoemission need not do. That is so in r²SCAN, LAK and PBEsol for Hf299 in the clean stack, Hf303 in the clean stack, Hf308 in the clean stack, Zr199 in the clean stack, Zr193 in the clean stack, Zr194 in the clean stack, Zr198 in the clean stack and Zr198 with the defect.", "A hole within 3.5 Å of the metal can take much of an electron from it. Its value is then that of this well-screened state, which lies up to about 1 eV under the poorly screened one, may hold only part of the line's intensity, and doesn't count in a mean line. That is so in r²SCAN, LAK and PBEsol for Hf159 in the clean stack and Hf159 with the defect."], "conventions": "A shift is positive where the binding energy is higher, and counts from a layer's mean line in the clean stack: N 1s from that of the electrode and Hf 4f and Zr 3d from that of the orthorhombic Hf₀.₅Zr₀.₅O₂. A mean line is that of the layer's regular inner atoms, with their mean initial state and the mean screening of up to three of them. In the oxide they are those 3 to 5.5 Å from the metal, which screens them more than it would a thick film, and so unevenly that this zero is uncertain by a few tenths of an eV. A shift's initial-state part is that of the core's Kohn–Sham level in the ground state, and its final-state part is the rest, which comes from how the hole is screened. Each binding energy is calculated as a difference from the same line in a gas, and put on an absolute scale by the measured N 1s at 405.56 eV in NH₃ (as given in Huang, J. Chem. Theory Comput., 20, 7990, 2024). A shift uses no measured value. Bader charges are our DFT code's, in r²SCAN, without the hole. Atoms keep their numbers in the clean stack. A depth counts from the plane that divides two layers, which an interface's own atoms can lie on either side of. Added atoms follow the last. A change is an atom's binding energy with the defect, less its own in the clean stack. Places in Å count from the defect's centre, with z across the layers.", "mean_lines_of_the_clean_stack": [{"line": "N 1s", "layer": "electrode", "inner_atoms": 20, "of_which_a_hole_counts_in_the_mean": 1, "shift_eV": "the zero", "N 1s binding energy from the Fermi level, eV": {"r²SCAN": 396.98, "LAK": 396.9, "PBEsol": 397.24}, "standard_deviation_of_their_initial_state_shifts_in_PBEsol_eV": 0.02}, {"line": "Hf 4f", "layer": "orthorhombic Hf₀.₅Zr₀.₅O₂", "inner_atoms": 12, "of_which_a_hole_counts_in_the_mean": 0, "shift_eV": "the zero", "standard_deviation_of_their_initial_state_shifts_in_PBEsol_eV": 0.11}, {"line": "Zr 3d", "layer": "orthorhombic Hf₀.₅Zr₀.₅O₂", "inner_atoms": 12, "of_which_a_hole_counts_in_the_mean": 0, "shift_eV": "the zero", "standard_deviation_of_their_initial_state_shifts_in_PBEsol_eV": 0.15}], "the_same_atoms_in_the_clean_stack": [{"atom": "Hf159", "place": "2.8 Å into the orthorhombic Hf₀.₅Zr₀.₅O₂ from the electrode's outer plane at interface 1", "bonds_angstrom": {"O172": 1.995, "O175": 2.092, "O146": 2.1, "O182": 2.169, "O181": 2.212, "O357": 2.218, "O360": 2.352}, "bader_charge": 2.67, "Hf 4f binding energy from the Fermi level, less that of gaseous HfF₄ from the vacuum, eV": {"r²SCAN": -8.12, "LAK": -7.96, "PBEsol": -8.15}, "its_gain_of_electrons_with_the_hole_in_r²SCAN": 0.7}, {"atom": "Zr198", "place": "5.3 Å into the orthorhombic Hf₀.₅Zr₀.₅O₂ from the electrode's outer plane at interface 1", "bonds_angstrom": {"O222": 2.038, "O172": 2.117, "O211": 2.128, "O186": 2.198, "O185": 2.242, "O207": 2.375, "O221": 2.398}, "bader_charge": 2.48}], "with_the_defect": [{"place": "4.0 Å into the orthorhombic Hf₀.₅Zr₀.₅O₂ from the electrode's outer plane at interface 1", "new_bonds_angstrom": {"Hf159–N375": 2.01, "Hf162–N375": 2.08, "Zr195–N375": 2.4, "Zr198–N375": 2.07}, "atoms_with_a_hole": [{"atom": "N375", "which": "added", "place": "4.0 Å into the orthorhombic Hf₀.₅Zr₀.₅O₂ from the electrode's outer plane at interface 1", "bonds_angstrom": {"Hf159": 2.012, "Zr198": 2.074, "Hf162": 2.081, "Zr195": 2.401}, "bader_charge": -1.69, "N 1s shift, eV": {"r²SCAN": -0.24, "LAK": -0.24, "PBEsol": -0.35}, "parts_of_PBEsol's_shift_eV": {"initial_state": -0.91, "final_state": 0.56}, "N 1s binding energy from the Fermi level, eV": {"r²SCAN": 396.73, "LAK": 396.66, "PBEsol": 396.89}, "its_gain_of_electrons_with_the_hole_in_r²SCAN": 0.0}, {"atom": "Hf159", "which": "bonded to the added N", "place": "2.9 Å into the orthorhombic Hf₀.₅Zr₀.₅O₂ from the electrode's outer plane at interface 1", "bonds_angstrom": {"N375": 2.012, "O175": 2.099, "O146": 2.171, "O182": 2.178, "O181": 2.199, "O357": 2.227, "O360": 2.383}, "bader_charge": 2.62, "Hf 4f binding energy from the Fermi level, less that of gaseous HfF₄ from the vacuum, eV": {"r²SCAN": -8.24, "LAK": -8.08, "PBEsol": -8.28}, "its_gain_of_electrons_with_the_hole_in_r²SCAN": 0.57, "change_eV": {"r²SCAN": -0.12, "LAK": -0.11, "PBEsol": -0.13}, "parts_of_PBEsol's_change_eV": {"initial_state": -0.31, "final_state": 0.18}}, {"atom": "Zr198", "which": "bonded to the added N", "place": "5.3 Å into the orthorhombic Hf₀.₅Zr₀.₅O₂ from the electrode's outer plane at interface 1", "bonds_angstrom": {"O222": 2.059, "N375": 2.074, "O211": 2.122, "O186": 2.216, "O185": 2.264, "O207": 2.408, "O221": 2.57, "O175": 2.712}, "bader_charge": 2.5}], "near_atoms_angstrom": {"N375": [0.0, 0.0, 0.0], "Hf159": [-1.16, -1.15, -1.17], "Zr198": [1.27, -1.05, 1.26], "Hf162": [0.95, 1.41, -1.2], "Zr195": [-1.47, 1.48, 1.19], "O185": [2.44, 0.52, 0.12], "O207": [-0.23, 0.36, 2.5], "O181": [-2.54, 0.38, -0.4], "O176": [-0.38, 2.57, -0.22], "O357": [-0.71, 0.5, -2.6], "O175": [-0.32, -2.76, -0.13], "O186": [2.25, -2.22, -0.35], "O211": [-0.04, -2.28, 2.38], "O182": [-2.61, -2.09, 0.15], "O360": [0.5, -2.11, -2.59], "O150": [2.27, 0.52, -2.6], "O222": [2.14, -0.22, 2.93]}, "PBEsol's initial-state changes of the near atoms' lines, with no hole, eV": {"Hf159 4f": -0.31, "Zr198 3d": -0.22, "Hf162 4f": -0.27, "Zr195 3d": 0.02, "O185 1s": -0.08, "O207 1s": -0.22, "O181 1s": -0.11, "O176 1s": 0.0, "O357 1s": -0.04, "O175 1s": -0.01, "O186 1s": -0.05, "O211 1s": -0.07, "O182 1s": -0.09, "O360 1s": -0.04, "O150 1s": -0.13, "O222 1s": -0.15}}], "median minutes for one hole on 32 CPUs, with each functional starting from the last one's orbitals": {"PBEsol": 30.0, "r²SCAN": 29.6, "LAK": 28.5}, "run_times": ["single points of the ground state in VASP, in PBEsol, then r²SCAN, then LAK, 2 runs (374 atoms): 2,938 to 4,543 s each on 32 vCPUs (AMD EPYC).", "single points with a core hole in VASP, in PBEsol, then r²SCAN, then LAK, 12 runs (374 atoms): 2,725 to 7,231 s each on 32 vCPUs (AMD EPYC, Intel Xeon)."]}